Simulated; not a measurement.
{"material": "amorphous SiO₂/largely crystalline HfO₂ with an oxide layer of 75% Pm and 25% Mg", "family": "dipole layers between amorphous silica and largely crystalline hafnia", "design": {"dopant": "Pm", "codopant": "Mg", "share": 25}, "added_cations_1e14_per_cm2": {"Mg": 1.81, "Pm": 5.44}, "method": "Learned potentials made this structure. NEP89 quenched the two films, and PET-MAD relaxed them, and then, with every mass set to 25 u, melted the middle of the stack at 5000 K, held it at 3200 K for 4.5 ps, cooled it to 1400 K in 9 ps and then to 100 K, and relaxed it. r²SCAN in our DFT code at 500 eV (PAW, Γ point, dipole correction) then relaxed it for up to 12 steps, towards 0.12 eV/Å. Atoms tagged 0 stayed where the potentials put them, and those tagged 2 moved as one body. The undoped stacks' and crystalline oxides' values were calculated beforehand in our DFT code, with the same PAW files. A threshold shift is the vacuum step of a blank, which is the same stack with a layer of HfO₂, less this stack's. The learned potential is poor for open 4f shells, so it melted La in place of Pm, and only the DFT relaxation tells the two apart. There Pm is trivalent, with its 4f electrons held in the core, so their levels are left out of the gap.", "check_against_measurements": "This method missed its check: for six elements, differences between mean shifts were 0.32 V off, where 0.25 was allowed and predicting no change gives 0.44. That supports a large change's direction, and not its size. The other quantities are unchecked. No measured shift was compared for Pm.", "limits": "There is no silicon channel, gate metal or fixed charge, and the layer was put at the interface by hand. The potentials have no explicit long-range electrostatics. PET-MAD's energies favour large dipoles more than r²SCAN's do, so it probably exaggerates differences between layers. The slab's free faces can set its gap. The melt's height is fixed by an assumed volume for each oxide, which the added thickness mostly repeats.", "note": "This is one small glass. Its step scatters from glass to glass by 0.6 to 1.2 V, depending on the layer, so only the mean of many is a prediction. A state's shares are as our DFT code divides it among the atoms, and another division would give other shares.", "caution": "Some of these results are doubtful; see the notes after them.", "zero_of_the_shifts": "The blank only adds HfO₂ to HfO₂, which should shift nothing, yet its vacuum step lies 0.26 ± 0.05 V from that of the stack with no layer, for an unknown cause. So the zero of these shifts is unsure by about that much, and those from the blank were mostly more negative than the measured ones.", "threshold_shift_of_all_cells_V": {"mean": -0.619, "standard_error": 0.078, "cells": 128, "mean_from_the_stack_with_no_layer": -0.355}, "r2SCAN": {"vacuum_step_hafnia_less_silica_eV": -0.787, "slab_gap_eV": 4.376, "highest_filled_state_shares": {"Si": 0.0, "O": 0.95, "Hf": 0.01, "Pm": 0.02, "Mg": 0.01}, "lowest_empty_state_shares": {"Si": 0.0, "O": 0.4, "Hf": 0.6, "Pm": 0.0, "Mg": 0.0}, "threshold_shift_V": -0.818, "largest_force_left_eV_per_angstrom": 0.03, "dopants": {"Mg": {"effective_coordination_number": 4.34, "oxygen_bond_angstrom": 2.01, "share_of_its_oxygens_on_Si": 0.11, "share_of_its_oxygens_on_Hf": 0.89}, "Pm": {"effective_coordination_number": 4.9, "oxygen_bond_angstrom": 2.337, "share_of_its_oxygens_on_Si": 0.29, "share_of_its_oxygens_on_Hf": 0.67}}, "Si_O_Si_bridges": 45, "oxygens_on_one_Si": 6, "O_O_bonds": 0}, "structure_from_the_learned_potentials": {"cell_angstrom": [10.5, 10.5, 29.0], "elements": "Si Si O O Si O O Si O Si Si Si O O O O Si Si O O O O Si O O O O O Si O Si O O O O O Si O Si O Si O O O O O O O O O Si O Si Si Si Si O Si O O O O O Si Si O O O O O O Si O Hf O Hf O O O O O O O O O Hf O Hf Hf O O O O O O Hf Hf O Hf Hf O O O O O O Hf Hf O Hf Hf Hf O O Hf O Hf O O Hf O Hf O O Hf Hf O Hf O O O O O O Hf O O O O Hf O Hf O O Pm Mg O O O Pm O Pm O Pm Pm O O O Mg Pm O O O", "tags": "0110000100011010001011010101101001010110101110000001011100011110110101012221211111212112122112121111211222211121222122222222121122211122112211111111111111111111111", "positions_angstrom": [[4.136, 7.156, 6.231], [0.37, 8.724, 13.188], [8.173, 2.138, 10.839], [8.192, 3.64, 8.549], [0.783, 10.255, 5.883], [3.46, 0.611, 8.915], [5.888, 6.121, 8.45], [6.297, 4.924, 11.723], [10.328, 5.417, 7.828], [1.398, 2.364, 6.376], [1.23, 7.497, 5.802], [4.7, 7.3, 11.902], [10.329, 8.401, 11.686], [1.045, 3.868, 5.952], [3.956, 2.453, 10.52], [9.166, 0.664, 8.748], [3.33, 0.616, 7.308], [4.938, 7.411, 8.846], [9.91, 2.083, 18.132], [4.761, 0.127, 6.768], [4.523, 0.436, 13.913], [7.636, 4.749, 10.822], [5.347, 4.935, 7.428], [3.394, 0.198, 11.5], [4.253, 4.158, 8.337], [6.134, 6.541, 12.165], [7.31, 9.97, 6.984], [0.993, 6.332, 9.936], [9.785, 9.029, 10.298], [4.71, 5.647, 6.112], [8.54, 3.592, 10.144], [0.608, 2.029, 7.758], [0.932, 1.259, 5.248], [1.367, 1.601, 10.156], [3.703, 7.352, 7.79], [2.329, 4.265, 10.055], [5.804, 9.42, 7.052], [6.156, 0.394, 11.691], [0.97, 4.877, 10.647], [8.168, 1.87, 6.602], [0.307, 0.951, 9.036], [9.794, 10.191, 6.479], [0.055, 2.572, 14.707], [4.923, 8.781, 12.54], [6.416, 4.054, 13.035], [0.265, 6.257, 5.359], [1.03, 7.616, 7.432], [5.348, 8.243, 5.984], [2.071, 10.156, 6.901], [5.714, 8.797, 8.556], [7.937, 3.423, 6.976], [10.122, 3.987, 10.385], [8.584, 0.428, 7.226], [2.959, 1.204, 10.312], [3.892, 3.938, 9.908], [2.064, 6.097, 13.202], [6.418, 3.913, 6.799], [10.377, 4.962, 6.266], [2.784, 7.264, 5.374], [4.378, 7.434, 10.337], [0.497, 9.911, 9.596], [1.151, 5.159, 12.225], [8.262, 0.653, 13.162], [0.256, 6.779, 8.596], [4.724, 10.45, 12.41], [8.464, 9.901, 10.831], [2.973, 2.084, 6.678], [9.574, 7.802, 9.212], [0.846, 8.879, 5.032], [1.297, 7.446, 13.584], [8.918, 4.305, 6.021], [7.8, 0.731, 11.618], [3.609, 0.262, 23.904], [10.228, 7.26, 22.441], [6.095, 2.011, 22.14], [0.594, 3.802, 18.572], [6.092, 5.51, 22.148], [4.982, 1.964, 18.404], [7.486, 3.493, 19.733], [9.793, 5.454, 18.345], [6.99, 10.192, 15.691], [5.095, 9.192, 18.365], [0.843, 9.008, 22.148], [0.55, 9.074, 18.628], [0.841, 5.511, 22.154], [3.452, 4.668, 16.104], [7.8, 0.096, 19.348], [2.316, 2.011, 23.532], [9.532, 7.307, 15.84], [8.857, 3.759, 23.909], [8.818, 2.016, 21.945], [9.59, 8.565, 14.225], [10.133, 0.338, 20.299], [3.571, 2.017, 21.948], [6.97, 5.556, 18.317], [10.228, 3.76, 22.438], [3.662, 1.797, 19.854], [3.975, 2.926, 15.563], [1.106, 0.511, 18.092], [8.782, 1.888, 19.842], [6.093, 9.009, 22.145], [3.503, 6.488, 12.587], [10.003, 3.638, 20.343], [3.569, 9.008, 21.952], [3.606, 3.76, 23.907], [8.815, 5.509, 21.952], [2.314, 5.509, 23.537], [3.655, 8.982, 19.722], [4.784, 7.25, 20.361], [9.192, 9.039, 19.543], [2.314, 9.009, 23.536], [0.81, 7.023, 18.502], [8.857, 0.263, 23.899], [8.856, 7.26, 23.911], [7.563, 9.008, 23.533], [10.034, 7.204, 20.256], [10.231, 0.26, 22.432], [6.416, 3.759, 23.958], [3.566, 5.509, 21.951], [7.565, 2.011, 23.529], [3.606, 7.259, 23.906], [4.981, 0.261, 22.434], [6.418, 0.262, 23.958], [1.166, 3.758, 23.964], [3.62, 5.62, 19.798], [7.563, 5.509, 23.536], [9.342, 5.421, 15.262], [6.033, 3.705, 18.376], [1.168, 0.261, 23.959], [1.166, 7.262, 23.968], [6.415, 7.261, 23.961], [1.097, 10.106, 13.374], [2.711, 0.52, 16.896], [0.856, 7.023, 16.567], [4.978, 3.76, 22.433], [8.817, 9.006, 21.95], [4.598, 3.779, 20.298], [1.958, 2.379, 18.988], [0.843, 2.012, 22.145], [4.978, 7.258, 22.435], [1.532, 4.159, 16.828], [8.413, 5.746, 19.764], [7.541, 7.715, 19.788], [2.502, 0.07, 19.65], [6.338, 7.539, 17.351], [0.464, 4.393, 15.186], [7.448, 7.283, 15.331], [2.774, 7.41, 18.846], [5.056, 5.856, 15.758], [7.23, 9.033, 13.827], [0.162, 0.263, 16.313], [7.004, 4.858, 15.047], [4.253, 4.867, 18.042], [8.874, 1.356, 15.604], [5.053, 0.929, 16.316], [8.877, 8.067, 17.614], [1.701, 5.274, 19.48], [6.855, 2.99, 16.675], [6.405, 9.408, 19.991], [1.883, 1.18, 14.762], [2.215, 5.177, 14.505], [4.962, 4.731, 10.812], [4.924, 0.168, 20.425]]}, "structure_after_r2SCAN": {"cell_angstrom": [10.5, 10.5, 29.0], "elements": "Si Si O O Si O O Si O Si Si Si O O O O Si Si O O O O Si O O O O O Si O Si O O O O O Si O Si O Si O O O O O O O O O Si O Si Si Si Si O Si O O O O O Si Si O O O O O O Si O Hf O Hf O O O O O O O O O Hf O Hf Hf O O O O O O Hf Hf O Hf Hf O O O O O O Hf Hf O Hf Hf Hf O O Hf O Hf O O Hf O Hf O O Hf Hf O Hf O O O O O O Hf O O O O Hf O Hf O O Pm Mg O O O Pm O Pm O Pm Pm O O O Mg Pm O O O", "tags": "0110000100011010001011010101101001010110101110000001011100011110110101012221211111212112122112121111211222211121222122222222121122211122112211111111111111111111111", "positions_angstrom": [[4.136, 7.156, 6.231], [0.442, 8.66, 13.116], [8.255, 2.122, 10.846], [8.192, 3.64, 8.549], [0.783, 10.255, 5.883], [3.46, 0.611, 8.915], [5.888, 6.121, 8.45], [6.267, 4.894, 11.721], [10.328, 5.417, 7.828], [1.398, 2.364, 6.376], [1.23, 7.497, 5.802], [4.732, 7.312, 11.893], [10.413, 8.336, 11.612], [1.045, 3.868, 5.952], [3.923, 2.451, 10.535], [9.166, 0.664, 8.748], [3.33, 0.616, 7.308], [4.938, 7.411, 8.846], [10.198, 1.522, 17.978], [4.761, 0.127, 6.768], [4.502, 0.39, 13.836], [7.584, 4.714, 10.79], [5.347, 4.935, 7.428], [3.485, 0.136, 11.432], [4.253, 4.158, 8.337], [6.135, 6.509, 12.132], [7.31, 9.97, 6.984], [1.008, 6.34, 9.929], [9.816, 9.0, 10.268], [4.71, 5.647, 6.112], [8.546, 3.588, 10.145], [0.608, 2.029, 7.758], [0.932, 1.259, 5.248], [1.362, 1.558, 10.172], [3.703, 7.352, 7.79], [2.291, 4.234, 9.956], [5.804, 9.42, 7.052], [6.236, 0.446, 11.687], [0.985, 4.877, 10.628], [8.168, 1.87, 6.602], [0.308, 0.941, 9.03], [9.794, 10.191, 6.479], [0.3, 2.377, 14.91], [5.11, 8.784, 12.482], [6.411, 4.008, 13.016], [0.265, 6.257, 5.359], [1.03, 7.616, 7.432], [5.348, 8.243, 5.984], [2.071, 10.156, 6.901], [5.714, 8.797, 8.556], [7.937, 3.423, 6.976], [10.112, 4.024, 10.397], [8.584, 0.428, 7.226], [2.963, 1.176, 10.318], [3.864, 3.929, 9.902], [2.113, 6.033, 13.235], [6.418, 3.913, 6.799], [10.377, 4.962, 6.266], [2.784, 7.264, 5.374], [4.372, 7.436, 10.333], [0.504, 9.884, 9.532], [1.267, 5.107, 12.194], [8.387, 0.595, 13.153], [0.256, 6.779, 8.596], [4.812, 10.432, 12.35], [8.511, 9.865, 10.832], [2.973, 2.084, 6.678], [9.558, 7.78, 9.186], [0.846, 8.879, 5.032], [1.159, 7.274, 13.655], [8.918, 4.305, 6.021], [7.887, 0.714, 11.632], [3.92, -0.36, 23.748], [10.54, 6.638, 22.284], [6.406, 1.389, 21.984], [0.92, 3.221, 18.488], [6.404, 4.888, 21.992], [5.337, 1.402, 18.223], [7.827, 2.944, 19.526], [10.065, 4.847, 18.2], [7.127, 10.039, 15.51], [5.418, 8.529, 18.261], [1.155, 8.386, 21.992], [0.838, 8.464, 18.419], [1.152, 4.889, 21.998], [3.701, 4.401, 15.994], [8.103, -0.473, 19.276], [2.627, 1.389, 23.376], [9.707, 7.131, 15.583], [9.168, 3.137, 23.753], [9.129, 1.394, 21.789], [9.624, 8.614, 14.111], [10.472, -0.252, 20.122], [3.882, 1.396, 21.792], [7.276, 5.022, 18.106], [10.54, 3.138, 22.281], [4.009, 1.179, 19.661], [3.993, 2.626, 15.407], [1.412, -0.067, 17.892], [9.088, 1.29, 19.699], [6.405, 8.387, 21.989], [3.488, 6.646, 12.64], [10.344, 3.008, 20.205], [3.88, 8.386, 21.796], [3.918, 3.138, 23.751], [9.126, 4.887, 21.796], [2.626, 4.887, 23.381], [3.953, 8.334, 19.548], [5.061, 6.618, 20.216], [9.513, 8.46, 19.373], [2.626, 8.387, 23.38], [1.114, 6.377, 18.284], [9.169, -0.359, 23.743], [9.167, 6.638, 23.754], [7.875, 8.387, 23.377], [10.347, 6.615, 20.054], [10.543, -0.361, 22.276], [6.727, 3.137, 23.802], [3.877, 4.887, 21.794], [7.877, 1.389, 23.373], [3.917, 6.637, 23.749], [5.293, -0.361, 22.278], [6.73, -0.36, 23.802], [1.477, 3.137, 23.808], [3.897, 5.0, 19.666], [7.875, 4.887, 23.379], [9.474, 5.221, 15.055], [6.334, 3.19, 18.206], [1.48, -0.361, 23.802], [1.477, 6.64, 23.812], [6.727, 6.639, 23.805], [1.314, 9.957, 13.234], [3.002, 0.103, 16.662], [0.945, 6.619, 16.37], [5.289, 3.138, 22.277], [9.129, 8.384, 21.794], [4.926, 3.167, 20.136], [2.301, 1.798, 18.766], [1.155, 1.39, 21.989], [5.29, 6.636, 22.278], [1.841, 4.106, 16.891], [8.693, 5.158, 19.598], [7.854, 7.119, 19.616], [2.852, -0.543, 19.37], [6.688, 7.036, 17.23], [0.647, 4.267, 15.295], [7.605, 7.057, 15.098], [3.069, 6.771, 18.631], [5.368, 5.523, 15.755], [7.354, 8.864, 13.734], [0.436, -0.206, 16.12], [7.263, 4.573, 14.968], [4.555, 4.289, 17.906], [9.147, 0.985, 15.543], [5.255, 0.748, 16.04], [9.016, 7.714, 17.39], [1.979, 4.669, 19.472], [7.059, 2.602, 16.39], [6.712, 8.802, 19.851], [2.065, 0.93, 14.733], [2.403, 5.056, 14.467], [4.896, 4.729, 10.845], [5.218, -0.442, 20.267]]}, "notes_on_the_results": {"known_limit": "Where our DFT code holds a lanthanide's 4f shell in the core, it uses pslibrary's PAW files with an added f projector. That projector was set by agreement with VASP, so a repeat in VASP isn't wholly independent. "}, "run_times": ["melt and quench of 2 cells with the learned potential PET-MAD, 64 runs (163 atoms): 2,687 to 6,973 s each on 4 vCPUs (AMD EPYC, Intel Xeon).", "r²SCAN relaxation in our DFT code, 128 runs (163 atoms): 160 to 1,145 s each on 16 vCPUs (AMD EPYC, Intel Xeon).", "HSE06 single point in our DFT code, 4 runs (163 atoms): 549 to 961 s each on 16 vCPUs (AMD EPYC, Intel Xeon)."]}